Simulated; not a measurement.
{"material": "amorphous SiO₂/largely crystalline HfO₂ with an oxide layer of 75% P and 25% Ga", "family": "dipole layers between amorphous silica and largely crystalline hafnia", "design": {"dopant": "P", "codopant": "Ga", "share": 25}, "added_cations_1e14_per_cm2": {"Ga": 1.81, "P": 5.44}, "method": "Learned potentials made this structure. NEP89 quenched the two films, and PET-MAD relaxed them, and then, with every mass set to 25 u, melted the middle of the stack at 5000 K, held it at 3200 K for 4.5 ps, cooled it to 1400 K in 9 ps and then to 100 K, and relaxed it. r²SCAN at 500 eV (PAW, Γ point, dipole correction) then relaxed it for up to 12 steps, towards 0.12 eV/Å. Atoms tagged 0 stayed where the potentials put them, and those tagged 2 moved as one body. The undoped stacks' and crystalline oxides' values were calculated beforehand in the DFT code, with the same PAW files. A threshold shift is the vacuum step of a blank, which is the same stack with a layer of HfO₂, less this stack's. In trials with P alone, no chain of bonds joined the silica to the hafnia in 3 of 16 cells. The shift of such a cell is that of two separate faces with the oxide between them, and not of a bonded gate stack.", "check_against_measurements": "This method missed its check: for six elements, differences between mean shifts were 0.32 V off, where 0.25 was allowed and predicting no change gives 0.44. That supports a large change's direction, and not its size. The other quantities are unchecked. No measured shift was compared for Ga. No measured shift was compared for P.", "limits": "There is no silicon channel, gate metal or fixed charge, and the layer was put at the interface by hand. The potentials have no explicit long-range electrostatics. PET-MAD's energies favour large dipoles more than r²SCAN's do, so it probably exaggerates differences between layers. The slab's free faces can set its gap. The melt's height is fixed by an assumed volume for each oxide, which the added thickness mostly repeats.", "note": "This is one small glass. Its step scatters from glass to glass by 0.6 to 1.2 V, depending on the layer, so only the mean of many is a prediction. A state's shares are as the DFT code divides it among the atoms, and another division would give other shares.", "zero_of_the_shifts": "The blank only adds HfO₂ to HfO₂, which should shift nothing, yet its vacuum step lies 0.26 ± 0.05 V from that of the stack with no layer, for an unknown cause. So the zero of these shifts is unsure by about that much, and those from the blank were mostly more negative than the measured ones.", "threshold_shift_of_all_cells_V": {"mean": -0.287, "standard_error": 0.1, "cells": 124, "mean_from_the_stack_with_no_layer": -0.021}, "r2SCAN": {"vacuum_step_hafnia_less_silica_eV": -3.252, "slab_gap_eV": 2.699, "highest_filled_state_shares": {"Si": 0.05, "O": 0.95, "Hf": 0.0, "P": 0.0, "Ga": 0.0}, "lowest_empty_state_shares": {"Si": 0.0, "O": 0.39, "Hf": 0.61, "P": 0.0, "Ga": 0.0}, "threshold_shift_V": 1.744, "largest_force_left_eV_per_angstrom": 1.607, "dopants": {"Ga": {"effective_coordination_number": 4.34, "oxygen_bond_angstrom": 1.882, "share_of_its_oxygens_on_Si": 0.33, "share_of_its_oxygens_on_Hf": 0.33}, "P": {"effective_coordination_number": 3.92, "oxygen_bond_angstrom": 1.53, "share_of_its_oxygens_on_Si": 0.27, "share_of_its_oxygens_on_Hf": 0.45}}, "Si_O_Si_bridges": 43, "oxygens_on_one_Si": 10, "O_O_bonds": 0}, "structure_from_the_learned_potentials": {"cell_angstrom": [10.5, 10.5, 30.0], "elements": "Si O O O O O O Si O Si O O Si O Si Si O O O O O O O Si O Si Si Si O Si O O Si O Si O O O Si Si O O O O O O Si Si O O O O O O Si Si O O O O O Si Si O O O O Si O Si O Si O Hf Hf O Hf Hf Hf O O Hf Hf O O Hf Hf O Hf O O O O O O O Hf O Hf Hf O O O Hf O O O O O O Hf O O Hf O O O Hf O O O Hf O O O Hf O Hf O O O O O O O Hf Hf O Hf Hf O O O O O O O P O O Ga O O O P O O O Ga O P O P O O O O P O P", "tags": "00010101010100010110011010101001110000010110100111100011001011001011111012222121222122121121212221111221221122111111122222211221112121211221211111111111111111111111111111", "positions_angstrom": [[4.192, 7.309, 6.315], [10.113, 2.678, 6.991], [5.676, 0.878, 5.193], [3.412, 1.453, 13.61], [7.445, 2.252, 6.698], [4.219, 7.555, 12.27], [2.158, 2.069, 6.469], [4.768, 8.949, 11.633], [2.629, 6.923, 6.087], [0.56, 2.272, 12.238], [1.363, 6.406, 8.415], [2.236, 6.867, 10.791], [7.486, 5.762, 8.649], [6.693, 7.176, 8.536], [5.198, 10.013, 6.012], [8.585, 0.276, 9.833], [8.448, 8.192, 6.448], [7.674, 5.354, 10.27], [8.737, 8.384, 12.054], [10.499, 6.681, 6.048], [5.989, 3.708, 5.325], [3.509, 2.247, 10.917], [10.419, 7.8, 10.157], [3.377, 1.341, 7.265], [9.798, 9.253, 14.775], [1.363, 6.176, 6.787], [8.357, 9.823, 15.033], [5.959, 2.256, 6.075], [6.081, 9.345, 12.489], [1.162, 3.162, 7.151], [6.44, 9.789, 7.033], [9.108, 5.85, 12.694], [0.921, 6.574, 9.917], [9.922, 10.304, 10.626], [8.837, 1.728, 7.295], [5.156, 6.067, 5.955], [8.263, 9.516, 8.851], [6.666, 4.734, 7.695], [5.213, 7.354, 9.153], [10.281, 4.968, 12.08], [4.788, 8.552, 5.409], [5.655, 1.438, 12.45], [4.63, 6.103, 10.05], [4.737, 2.256, 7.175], [7.569, 0.54, 11.074], [1.644, 3.34, 8.706], [6.424, 5.077, 6.101], [6.823, 0.291, 12.472], [7.687, 0.239, 13.875], [3.755, 10.216, 11.714], [9.904, 3.415, 12.246], [8.926, 6.031, 7.966], [8.643, 1.626, 8.903], [3.774, 10.405, 6.681], [4.078, 1.266, 12.092], [8.042, 6.962, 12.292], [4.245, 7.67, 7.912], [7.83, 5.786, 5.6], [5.163, 8.67, 10.102], [1.404, 4.589, 6.464], [2.917, 4.518, 14.582], [10.168, 8.876, 11.333], [8.938, 6.659, 6.455], [8.978, 0.225, 6.683], [0.234, 1.156, 13.287], [2.813, 1.052, 8.762], [0.214, 5.252, 10.566], [2.252, 2.182, 9.774], [0.989, 1.866, 10.74], [3.651, 6.378, 11.308], [7.074, 6.444, 11.058], [8.029, 9.513, 7.241], [8.423, 0.175, 16.444], [9.518, 1.541, 24.381], [4.27, 9.374, 23.28], [0.771, 7.935, 24.804], [6.018, 1.539, 24.381], [2.515, 4.148, 16.631], [9.518, 6.79, 24.38], [4.287, 10.04, 21.132], [2.52, 8.258, 22.987], [7.767, 9.377, 23.283], [2.519, 6.787, 24.377], [6.922, 2.629, 17.333], [0.765, 5.494, 24.746], [0.769, 4.124, 23.278], [7.555, 3.009, 19.272], [7.764, 5.497, 24.753], [2.606, 0.75, 20.558], [0.716, 1.432, 20.521], [7.77, 2.689, 24.807], [3.899, 8.504, 16.251], [6.019, 3.01, 22.991], [7.946, 6.07, 15.77], [7.77, 7.938, 24.807], [4.268, 7.935, 24.806], [7.767, 4.127, 23.281], [7.752, 9.606, 21.162], [9.534, 5.372, 20.688], [6.194, 0.212, 20.722], [8.14, 6.74, 20.476], [2.519, 3.007, 22.986], [4.266, 2.686, 24.805], [9.43, 5.382, 17.119], [7.764, 0.248, 24.755], [9.507, 0.288, 22.796], [0.586, 4.571, 16.548], [4.227, 3.22, 17.397], [0.771, 2.686, 24.805], [2.514, 0.283, 22.795], [6.42, 5.827, 20.778], [7.786, 1.614, 20.751], [2.577, 4.59, 18.837], [5.342, 1.551, 17.48], [5.624, 1.948, 19.485], [4.274, 4.988, 20.995], [7.013, 6.956, 13.597], [0.769, 9.374, 23.279], [9.517, 8.262, 22.992], [6.014, 0.287, 22.795], [0.765, 0.245, 24.748], [4.268, 4.125, 23.278], [2.515, 5.533, 22.794], [9.062, 4.42, 18.828], [4.273, 0.703, 15.871], [6.019, 6.787, 24.38], [6.013, 5.536, 22.794], [4.28, 3.609, 19.469], [3.461, 2.419, 20.78], [0.448, 9.375, 20.907], [4.269, 0.244, 24.751], [0.788, 4.336, 21.18], [6.02, 8.26, 22.992], [1.561, 9.041, 17.998], [9.506, 5.537, 22.794], [0.23, 8.324, 19.131], [9.555, 0.456, 20.732], [9.518, 3.011, 22.992], [2.519, 1.538, 24.378], [2.27, 5.582, 20.638], [4.268, 5.493, 24.75], [2.115, 10.331, 15.043], [7.809, 4.236, 21.15], [0.597, 6.662, 20.21], [9.17, 9.663, 18.748], [4.544, 9.201, 18.668], [2.289, 2.25, 15.736], [2.344, 4.535, 13.214], [6.131, 4.562, 19.234], [3.148, 7.33, 19.706], [0.688, 9.998, 13.859], [1.88, 3.16, 12.751], [3.255, 0.832, 18.511], [0.846, 8.93, 12.412], [8.343, 0.223, 17.985], [9.855, 7.058, 17.798], [4.995, 6.917, 17.967], [3.438, 5.018, 12.216], [3.106, 9.776, 17.525], [3.292, 6.064, 16.432], [7.034, 7.076, 15.124], [1.067, 5.414, 13.071], [3.001, 1.094, 15.057], [6.858, 0.027, 18.358], [7.33, 8.547, 15.482], [5.585, 7.619, 20.265], [8.978, 1.51, 18.522], [4.5, 7.817, 19.248], [5.556, 6.744, 15.555], [4.348, 7.103, 16.538]]}, "structure_after_r2SCAN": {"cell_angstrom": [10.5, 10.5, 30.0], "elements": "Si O O O O O O Si O Si O O Si O Si Si O O O O O O O Si O Si Si Si O Si O O Si O Si O O O Si Si O O O O O O Si Si O O O O O O Si Si O O O O O Si Si O O O O Si O Si O Si O Hf Hf O Hf Hf Hf O O Hf Hf O O Hf Hf O Hf O O O O O O O Hf O Hf Hf O O O Hf O O O O O O Hf O O Hf O O O Hf O O O Hf O O O Hf O Hf O O O O O O O Hf Hf O Hf Hf O O O O O O O P O O Ga O O O P O O O Ga O P O P O O O O P O P", "tags": "00010101010100010110011010101001110000010110100111100011001011001011111012222121222122121121212221111221221122111111122222211221112121211221211111111111111111111111111111", "positions_angstrom": [[4.192, 7.309, 6.315], [10.113, 2.678, 6.991], [5.676, 0.878, 5.193], [3.124, 1.664, 13.395], [7.445, 2.252, 6.698], [3.918, 7.725, 12.183], [2.158, 2.069, 6.469], [4.812, 8.926, 11.502], [2.629, 6.923, 6.087], [0.16, 2.467, 11.968], [1.363, 6.406, 8.415], [1.923, 7.068, 10.709], [7.486, 5.762, 8.649], [6.693, 7.176, 8.536], [5.198, 10.013, 6.012], [8.472, 0.298, 9.824], [8.448, 8.192, 6.448], [7.92, 5.137, 10.073], [8.601, 8.445, 12.169], [10.499, 6.681, 6.048], [5.989, 3.708, 5.325], [3.357, 2.395, 10.863], [10.17, 7.88, 10.139], [3.377, 1.341, 7.265], [9.496, 9.701, 14.884], [1.363, 6.176, 6.787], [8.06, 10.326, 14.948], [5.959, 2.256, 6.075], [5.935, 9.566, 12.529], [1.162, 3.162, 7.151], [6.44, 9.789, 7.033], [8.328, 5.82, 12.342], [0.662, 6.642, 9.816], [9.723, 10.368, 10.746], [8.837, 1.728, 7.295], [5.156, 6.067, 5.955], [8.263, 9.516, 8.851], [6.666, 4.734, 7.695], [5.213, 7.354, 9.153], [9.176, 4.985, 11.166], [4.788, 8.552, 5.409], [5.467, 1.676, 12.375], [4.378, 6.184, 10.007], [4.737, 2.256, 7.175], [7.327, 0.634, 10.926], [1.644, 3.34, 8.706], [6.424, 5.077, 6.101], [6.611, 0.518, 12.349], [7.504, 0.675, 13.723], [3.766, 10.297, 11.61], [9.377, 3.391, 11.673], [8.926, 6.031, 7.966], [8.643, 1.626, 8.903], [3.774, 10.405, 6.681], [3.942, 1.345, 11.939], [7.534, 7.209, 12.174], [4.245, 7.67, 7.912], [7.83, 5.786, 5.6], [4.94, 8.829, 9.893], [1.404, 4.589, 6.464], [1.901, 5.209, 14.279], [9.967, 8.893, 11.379], [8.938, 6.659, 6.455], [8.978, 0.225, 6.683], [-0.133, 1.411, 13.119], [2.813, 1.052, 8.762], [-0.153, 5.266, 10.095], [2.164, 2.177, 9.738], [0.874, 1.853, 10.662], [3.346, 6.565, 11.198], [6.313, 7.388, 11.24], [8.029, 9.513, 7.241], [8.011, 0.83, 16.292], [9.007, 2.457, 24.115], [3.759, 10.29, 23.014], [0.261, 8.851, 24.538], [5.508, 2.455, 24.116], [2.013, 4.693, 16.162], [9.007, 7.706, 24.114], [3.781, 10.841, 20.882], [2.009, 9.174, 22.722], [7.257, 10.293, 23.017], [2.009, 7.703, 24.111], [6.454, 3.314, 17.133], [0.255, 6.411, 24.481], [0.258, 5.04, 23.012], [7.037, 3.792, 19.015], [7.253, 6.413, 24.488], [2.051, 1.505, 20.221], [0.203, 2.347, 20.208], [7.259, 3.605, 24.541], [3.225, 9.007, 16.075], [5.509, 3.926, 22.726], [7.425, 6.794, 16.133], [7.26, 8.855, 24.542], [3.758, 8.852, 24.54], [7.257, 5.043, 23.015], [7.254, 10.458, 20.927], [9.024, 6.304, 20.4], [5.676, 1.017, 20.447], [7.556, 7.576, 20.079], [2.008, 3.923, 22.72], [3.756, 3.602, 24.54], [9.111, 6.056, 17.004], [7.253, 1.164, 24.49], [8.996, 1.204, 22.53], [0.116, 5.025, 16.476], [3.728, 3.911, 17.161], [0.261, 3.602, 24.539], [2.004, 1.199, 22.529], [5.873, 6.629, 20.476], [7.286, 2.468, 20.547], [2.072, 5.39, 18.689], [4.829, 2.274, 17.278], [5.129, 2.71, 19.262], [3.751, 5.74, 20.798], [6.881, 7.27, 13.773], [0.259, 10.29, 23.013], [9.007, 9.178, 22.726], [5.504, 1.203, 22.53], [0.255, 1.161, 24.483], [3.758, 5.041, 23.013], [2.005, 6.449, 22.528], [8.589, 5.141, 18.666], [3.818, 1.169, 15.789], [5.508, 7.703, 24.114], [5.502, 6.452, 22.528], [3.706, 4.366, 19.226], [2.941, 3.152, 20.547], [0.09, 10.351, 20.726], [3.759, 1.16, 24.485], [0.245, 5.202, 20.916], [5.509, 9.176, 22.726], [1.087, 10.04, 17.894], [8.996, 6.453, 22.529], [-0.126, 9.155, 19.011], [9.077, 1.36, 20.442], [9.008, 3.928, 22.726], [2.008, 2.454, 24.113], [1.756, 6.42, 20.387], [3.758, 6.41, 24.484], [1.674, 10.838, 15.011], [7.307, 5.142, 20.93], [0.116, 7.648, 20.356], [8.733, 10.368, 18.599], [4.054, 9.972, 18.348], [1.986, 2.795, 15.364], [1.509, 4.95, 12.81], [5.592, 5.298, 19.004], [2.521, 8.21, 19.424], [0.313, 10.284, 13.728], [1.353, 3.424, 12.628], [2.812, 1.609, 18.283], [0.633, 9.045, 12.49], [7.892, 0.91, 17.807], [9.76, 7.58, 17.888], [4.411, 7.599, 17.834], [2.877, 5.234, 12.059], [2.631, 10.562, 17.133], [2.959, 6.51, 16.182], [6.659, 7.677, 15.171], [0.23, 5.628, 12.438], [2.612, 1.534, 14.804], [6.414, 0.732, 18.206], [6.938, 9.169, 15.451], [4.93, 8.408, 20.087], [8.506, 2.204, 18.36], [3.922, 8.622, 18.992], [5.124, 7.456, 15.458], [3.848, 7.685, 16.342]]}, "run_times": ["melt and quench of 2 cells with the learned potential PET-MAD, 64 runs (170 atoms): 2,056 to 5,456 s each on 4 vCPUs (AMD EPYC, Intel Xeon).", "r²SCAN relaxation, 127 runs (170 atoms): 117 to 1,226 s each on 16 vCPUs (AMD EPYC, Intel Xeon).", "HSE06 single point, 4 runs (170 atoms): 515 to 1,251 s each on 16 vCPUs (AMD EPYC, Intel Xeon)."]}